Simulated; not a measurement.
{"formula": "Sr3BiN", "space_group": "Pm-3m", "property": "point defect", "of": {"defect": "Tb on Sr's site"}, "method": {"name": "r²SCAN+rVV10 supercell at one k-point, searched from several starting structures in PBEsol, corrected for its size, and set against HSE06's band edges, with the 4f electrons of Tb held in the core, as many as Tb³⁺ has", "program": "VASP 6.6.1, with our DFT code for the band edges and the permittivity, and pydefect 0.10.1 for the correction", "known_error": "This sort of defect wasn't checked systematically, but donors' levels deeper than 0.1 eV were 0.4 eV from measured ones on average, and anion vacancies' 0.6 eV; any level at which the 4f shell of Tb gains or loses an electron is missing, and so is any charge that needs one; formation energies were 0.5 eV off for Schottky and Frenkel pairs, nearly all in halides, and a like calculation of neutral oxygen vacancies was 0.8 eV off."}, "notes": ["Charges from +1 to −1 were calculated, in a supercell of 50 atoms whose images lie 11.6 Å apart. There, at one mean-value k-point, away from Γ, VASP relaxed nine defect structures with PBEsol, and then, with r²SCAN+rVV10, the best at each charge that the defect held. A relaxation stops, often at its first step in the second functional, once it is predicted to gain under 4 meV more in the first or 8 meV in the second, and that gain is counted. One that runs out of steps may have up to 50 meV left. The size correction (after Kumagai and Oba) uses a static permittivity of 28.", "N₂ is taken as no richer than at 1000 K and 1 bar, and all else is at 0 K.", "Only the nearest neighbours are listed, so longer bonds may be left out.", "The remaining notes are on the crystal's structure and ground state.", "The ground state's two gaps alone don't show whether spin–orbit coupling has inverted the bands.", "Without spin–orbit coupling, the gap in r²SCAN+rVV10 of a compound of Pb, Bi or Po can be far wider than the real one, as it is in PbTe and Bi₂Te₃.", "With spin–orbit coupling a gap in r²SCAN+rVV10 is usually too narrow, unless the bands are inverted, so it needn't be nearer the real one than the gap without."], "caution": "Some of these results are doubtful; see the notes after them.", "values": {"host_band_gap_eV": 0.92, "stable_charges": [1, 0], "transition_levels": [{"charges": "+1/0", "above_valence_band_eV": 0.92, "below_conduction_band_eV": 0.01, "kind": "shallow donor"}], "formation_energy_with_fermi_level_at_valence_band_top_eV": {"+1": 0.25, "0": 1.17}, "formation_energy_with_fermi_level_in_mid_gap_eV": 0.71, "growth_for_these_energies": {"favours_the_defect": "most", "chemical_potentials_from_elements_at_0_K_eV": {"Tb": -1.42, "Sr": 0.0}, "in_equilibrium_with": ["elemental Sr", "solid Sr₅Bi₃ from the Materials Project", "solid TbN from the Materials Project"]}}, "structure": {"cell": {"a": 5.199}, "sites": [["Sr", "3c", 0, 0.5, 0.5], ["Bi", "1a", 0, 0, 0], ["N", "1b", 0.5, 0.5, 0.5]], "relaxed_in": "r²SCAN+rVV10", "starting_structure": "a calculated one from the Materials Project"}, "ground_state": {"method": "r²SCAN+rVV10", "program": "our DFT code", "energy_above_hull_meV_per_atom": 0, "magnetic_order": "none"}, "notes_on_the_results": {"notes": ["Aligned by the mean electrostatic potential, HSE06's valence-band top lies 0.35 eV below r²SCAN+rVV10's, and its conduction-band bottom 0.08 eV above r²SCAN+rVV10's, whose gap is 0.49 eV with the supercell's settings. These values leave out spin–orbit coupling, which narrows the ground state's gap by 0.21 eV. Unless it is said below, a deep level stays put while those edges move, so its depth changes by that edge's shift.", "The level (+1/0) is shallow: no deeper state of its electron was found by a search that began in PBEsol, and a hydrogen-like model with a calculated band mass of 0.32 free-electron masses binds it by under 0.01 eV.", "At a charge of +1, it has 2 N at 2.31 Å, where Sr had 2 N at 2.60 Å.", "The 4f electrons of Tb are held in the core, so any band edge, level or trapping that they would bring is left out. At a charge of −1 the extra electrons spread widely from each of the search's usual starting structures that settled in PBEsol, whose conduction band lies too low. So three distorted starting structures were relaxed again at a k-point where that band lies 0.49 eV higher. None gave a settled structure with those electrons localised in the gap. A DX centre isn't ruled out.", "The remaining notes are on the crystal's structure and ground state.", "Learned potentials relaxed some other structures of this formula and put them higher, and DFT didn't calculate them, so one may still be lower."]}, "run_times": {"this_property": ["Our DFT code, r²SCAN single point, 2 runs (5 atoms): 5 s (54 k-points) and 6 s (256 k-points) on 4 vCPUs (AMD EPYC).", "Our DFT code, r²SCAN single point with band energies, 3 runs (5 atoms): from 5 s (256 k-points, bands at 2 k-points) to 10 s (256 k-points, bands at 44 k-points) on 4 vCPUs (AMD EPYC), summing to 21 s.", "Our DFT code, HSE06 single point (5 atoms, 108 k-points): 14 s on 16 vCPUs (AMD EPYC).", "Our DFT code, r²SCAN DFPT Γ-point phonons, permittivity and Born charges with their ground state (5 atoms, 256 k-points, 2,048-point k-mesh for the density and further k-points of its own for the field's response): 26 s on 16 vCPUs (AMD EPYC).", "pydefect, finite-size charge corrections, 8 runs: 2 to 3 s each on 4 vCPUs (AMD EPYC), summing to 23 s.", "Its runs, timed or not, include those on the perfect crystal, and any on an element, but not those behind its hull of competing phases."]}}